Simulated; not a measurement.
{"formula": "AgP2Se6", "space_group": "C2/c", "property": "orbital make-up of the electronic states", "method": {"name": "r²SCAN+rVV10, with Löwdin's projections of the states", "program": "our DFT code", "known_error": "In our tests on 61 crystals, our DFT code and VASP agreed within 0.05 eV on a centre and 1 point on a share nine times in ten, but another choice of orbitals often changes a share by 10 to 60% of itself, and typically moves a centre by 0.1 eV, or by 0.3 for an early metal's d and 0.7 for a metal's p."}, "notes": ["Our DFT code projects the states on free atoms' orbitals, made orthogonal by Löwdin's method, and our own script averages over energy, so counts and shares are approximate.", "A shell's centre is the mean energy of the middle 80% of its filled states, over all its element's atoms, and its marks are the means around their 10% and 90% points. Its count includes its share of the bonds, so a formally empty shell has one too.", "Energies are from the Fermi level, and states are counted down to −12 eV, or −17 for P 3p and Se 4p. A shell may have gaps between its marks, so its centre is a mean and needn't be a level. Weight in a distant band can pull a mark far out, and the centre too.", "Densities of states are of both spins, and are converged to about 5%, except beside narrow peaks and in dips. Those at the Fermi level are averaged over about 0.1 eV, so beside a steep edge they take in its tail.", "The rest of the states lies in shells that aren't named, such as most elements' outer s, or in no orbital, as between the atoms. Most metals' empty p shells aren't projected on, so their neighbours' counts and shares take in part of that weight.", "These states are calculated without spin–orbit coupling, which would split Se 4p."], "structure": {"cell": {"a": 12.821, "b": 13.373, "c": 5.966, "beta": 116.72}, "sites": [["Ag", "4e", 0, 0.2229, 0.25], ["P", "8f", 0.2188, 0.4214, 0.2725], ["Se", "8f", 0.0942, 0.0824, 0.6087], ["Se", "8f", 0.1369, 0.2869, 0.0704], ["Se", "8f", 0.1485, 0.4307, 0.5619]], "relaxed_in": "r²SCAN+rVV10", "starting_structure": "a calculated one from the Alexandria database"}, "values": {"filled_shells": {"Ag 4d": {"electrons_per_atom": 9.8, "centre_eV": -3.56, "lower_mark_eV": -4.6, "upper_mark_eV": -1.9}, "P 3p": {"electrons_per_atom": 3.0, "centre_eV": null, "lower_mark_eV": null, "upper_mark_eV": -3.0}, "Se 4p": {"electrons_per_atom": 4.3, "centre_eV": -2.71, "lower_mark_eV": -6.6, "upper_mark_eV": -0.5}}, "states_at_the_fermi_level_per_eV_per_atom": 0.39, "mean_states_per_eV_per_atom_in_ranges_from_the_fermi_level": {"−1.5 to 0 eV": 0.78, "−0.3 to 0 eV": 0.51, "0 to 0.3 eV": 0.35, "0 to 1.5 eV": 0.074}, "shares_at_the_fermi_level_percent": {"Se 4p": 89, "Ag 4d": 6, "P 3p": 2, "the rest": 4}, "states_at_the_fermi_level_per_eV_per_atom_of_its_element": {"Ag 4d": 0.19, "P 3p": 0.03, "Se 4p": 0.51}}, "ground_state": {"method": "r²SCAN+rVV10", "program": "our DFT code", "energy_above_hull_meV_per_atom": 77, "magnetic_order": "none"}, "notes_on_the_results": {"notes": ["Part of P 3p lies far down, among the s bands, which pull its lower mark down to −13.5 eV, and can pull its centre too, which comes out at −6.64 eV, so neither is given as a value.", "Within 1.5 eV of the Fermi level the density of states, per eV and atom and averaged over about 0.1 eV, is highest (1.05) at −0.65 eV. It stays above half of that from −1.83 to −0.12 eV, which reaches beyond those 1.5 eV. Unaveraged, it is under 0.002, as in a gap or a very light band, from about +0.36 to +1.46 eV."]}, "run_times": {"this_property": ["Our DFT code, r²SCAN+rVV10 single point with density of states (18 atoms, 112 k-points, 832-point k-mesh for the density of states): 2.5 min on 16 vCPUs (Intel Xeon)."]}}